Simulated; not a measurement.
{"series": "β-Hydride elimination from NEt2 in MMe3(NEt2), in the gas", "what_changes": "the central atom, M", "about": "These values are gathered from the members' own records, and the series may have further members that aren't given here. A pair of members is compared in the methods that have both. The methods disagree on it if two put it in opposite orders, each by more than any stated margin, and it's otherwise too close to tell if one is within that margin. Signs are counted likewise. A percentage is null where the mean size is within the margin. Agreement between methods doesn't show that they're right.", "quantities": [{"quantity": "the reaction's enthalpy at 298 K, in kJ/mol", "methods_and_checks": ["Single points, in Gaussian bases, on PBE0-D3(BJ) structures, with shared vibrational and spin–orbit terms. CCSD(T) is in a triple-zeta basis, with MP2's correction to quadruple zeta. A member may never have been made. The check that follows covers only the members that are marked as within it. On 16 measured enthalpies of reductive elimination (of H2, CH4, SiH4 or a halogen, mostly from groups 13 and 14), ωB97M-V is off by a mean of 11 kJ/mol (3.7%), and passes the marks that were set beforehand."], "members": [{"member": "SiMe3(NEt2)", "ωB97M-V": 129.5, "PBE0-D3(BJ)": 132.6, "r²SCAN-D4": 124.1, "ωB97M(2)": 126.8, "CCSD(T)": 126.2}, {"member": "GeMe3(NEt2)", "ωB97M-V": 81.4, "PBE0-D3(BJ)": 85.8, "r²SCAN-D4": 76.7, "ωB97M(2)": 82.0, "CCSD(T)": 81.8}, {"member": "SnMe3(NEt2)", "ωB97M-V": 72.2, "PBE0-D3(BJ)": 76.5, "r²SCAN-D4": 69.8, "ωB97M(2)": 73.4, "CCSD(T)": 74.2}], "agreement": {"margin": 4.0, "all methods": {"on_each_member's_sign": {"agree": 3, "disagree": 0}, "on_each_pair's_order": {"agree": 3, "disagree": 0}}, "PBE0-D3(BJ) against ωB97M-V": {"on_each_member's_sign": {"agree": 3, "disagree": 0}, "on_each_pair's_order": {"agree": 3, "disagree": 0}, "mean_difference": 3.93, "mean_absolute_difference_as_percent_of_the_mean_size": 4.2, "mean_absolute_difference_in_changes_between_members_as_percent_of_their_mean_size": 2.3}, "r²SCAN-D4 against ωB97M-V": {"on_each_member's_sign": {"agree": 3, "disagree": 0}, "on_each_pair's_order": {"agree": 3, "disagree": 0}, "mean_difference": -4.17, "mean_absolute_difference_as_percent_of_the_mean_size": 4.4, "mean_absolute_difference_in_changes_between_members_as_percent_of_their_mean_size": 5.2}, "ωB97M(2) against ωB97M-V": {"on_each_member's_sign": {"agree": 3, "disagree": 0}, "on_each_pair's_order": {"agree": 3, "disagree": 0}, "mean_difference": -0.3, "mean_absolute_difference_as_percent_of_the_mean_size": 1.6, "mean_absolute_difference_in_changes_between_members_as_percent_of_their_mean_size": 6.8}, "CCSD(T) against ωB97M-V": {"on_each_member's_sign": {"agree": 3, "disagree": 0}, "on_each_pair's_order": {"agree": 3, "disagree": 0}, "mean_difference": -0.3, "mean_absolute_difference_as_percent_of_the_mean_size": 2.0, "mean_absolute_difference_in_changes_between_members_as_percent_of_their_mean_size": 9.2}}}, {"quantity": "the saddle point's enthalpy over the separate reactants at 298 K, in kJ/mol", "methods_and_checks": ["Single points, in Gaussian bases, on PBE0-D3(BJ) structures, with shared vibrational and spin–orbit terms. CCSD(T) is in a triple-zeta basis, with MP2's correction to quadruple zeta. A member may never have been made. The check that follows covers only the members that are marked as within it. A check on 9 measured activation energies (of β-hydride elimination from alkyls of B, Al and Ga, and of the decay of SiH4, Si2H6 and GeH4) missed its marks, as only 5 gave a saddle in PBE0. With ωB97M-V added for such saddles, 9 of the same cases give one, and ωB97M-V is off by a mean of 10 kJ/mol (6.3%), and most on Si2H6, whose saddle lies under its products. Its changes between like molecules are 83% off, and too few are clear for a verdict."], "members": [{"member": "SiMe3(NEt2)", "ωB97M-V": 333.9, "PBE0-D3(BJ)": 326.8, "r²SCAN-D4": 316.2, "ωB97M(2)": 336.4, "CCSD(T)": 335.1}, {"member": "GeMe3(NEt2)", "ωB97M-V": 311.1, "PBE0-D3(BJ)": 302.7, "r²SCAN-D4": 291.1, "ωB97M(2)": 315.7, "CCSD(T)": 316.3}, {"member": "SnMe3(NEt2)", "ωB97M-V": 244.7, "PBE0-D3(BJ)": 235.1, "r²SCAN-D4": 221.0, "ωB97M(2)": 247.4, "CCSD(T)": 246.7}], "agreement": {"margin": 4.0, "all methods": {"on_each_member's_sign": {"agree": 3, "disagree": 0}, "on_each_pair's_order": {"agree": 3, "disagree": 0}}, "PBE0-D3(BJ) against ωB97M-V": {"on_each_member's_sign": {"agree": 3, "disagree": 0}, "on_each_pair's_order": {"agree": 3, "disagree": 0}, "mean_difference": -8.37, "mean_absolute_difference_as_percent_of_the_mean_size": 2.8, "mean_absolute_difference_in_changes_between_members_as_percent_of_their_mean_size": 2.8}, "r²SCAN-D4 against ωB97M-V": {"on_each_member's_sign": {"agree": 3, "disagree": 0}, "on_each_pair's_order": {"agree": 3, "disagree": 0}, "mean_difference": -20.5, "mean_absolute_difference_as_percent_of_the_mean_size": 6.9, "mean_absolute_difference_in_changes_between_members_as_percent_of_their_mean_size": 6.7}, "ωB97M(2) against ωB97M-V": {"on_each_member's_sign": {"agree": 3, "disagree": 0}, "on_each_pair's_order": {"agree": 3, "disagree": 0}, "mean_difference": 3.27, "mean_absolute_difference_as_percent_of_the_mean_size": 1.1, "mean_absolute_difference_in_changes_between_members_as_percent_of_their_mean_size": 2.4}, "CCSD(T) against ωB97M-V": {"on_each_member's_sign": {"agree": 3, "disagree": 0}, "on_each_pair's_order": {"agree": 3, "disagree": 0}, "mean_difference": 2.8, "mean_absolute_difference_as_percent_of_the_mean_size": 0.9, "mean_absolute_difference_in_changes_between_members_as_percent_of_their_mean_size": 4.5}}}]}